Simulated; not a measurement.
{"formula": "Y2Co5Ga2", "space_group": "R-3m", "property": "magnetic moments under pressure", "method": {"name": "r²SCAN, from cells of slightly less and more volume with the shape and atoms relaxed, at 0 K", "program": "dft", "known_error": "In our tests of r²SCAN on three strongly magnetic metals, the net moment's fall with pressure was within 12% of the measured one in two of them, but three times too small in YFe₂, and in 29 crystals whose d ln m/d ln V was 1 or more, another meta-GGA found no magnetic order in half, and typically differed by a factor of two in the rest."}, "notes": ["The remaining notes are on the crystal's structure and ground state.", "r²SCAN puts the magnetic metals Cr, Fe and Co too low in energy beside many of their compounds, so one that has been made can seem unstable, most of all where that element is among its competing phases.", "r²SCAN can give a metal moments that are too large, or that the real one lacks, and can choose the wrong order."], "values": {"log_moment_slope_with_log_volume": 1.28, "hydrostatic_bulk_modulus_GPa": 121}, "structure": {"cell": {"a": 5.169, "c": 35.074}, "sites": [["Y", "6c", 0, 0, 0.3524], ["Y", "6c", 0, 0, 0.4509], ["Co", "3a", 0, 0, 0], ["Co", "9d", 0.5, 0, 0.5], ["Co", "18h", 0.1658, 0.8342, 0.9447], ["Ga", "6c", 0, 0, 0.1116], ["Ga", "6c", 0, 0, 0.2229]], "relaxed_in": "r²SCAN", "starting_structure": "a guess, made by putting other elements into another crystal's structure, and relaxing or resizing it with learned potentials"}, "ground_state": {"method": "r²SCAN", "program": "dft", "energy_above_hull_meV_per_atom": 83, "magnetic_order": "ferrimagnetic"}, "notes_on_the_results": {"notes": ["With 2% less and more volume (steps of 0.02 in ln V), and the shape and atoms relaxed, in the same magnetic order, the pressure changes by +2.54 and −2.32 GPa, which is a bulk modulus of 121 GPa. Each 1% of volume changes a by 0.34% and c by 0.31%.", "The integral of the spin density's size, which is 1.01 μB per atom, changes by −2.60% when squeezed and by +2.52% when stretched, so d ln m/d ln V is 1.28. The net moment changes by −0.017 and +0.014 μB per formula unit."]}, "run_times": {"this_property": ["r²SCAN relaxation in a fixed cell, 5 runs (18 atoms, 432 k-points, spin-polarised): from 78 s (3 steps) to 3.0 min (4 steps) on 16 vCPUs (Intel Xeon), summing to 9.1 min."]}}